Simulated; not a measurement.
{"formula": "HAsO3", "space_group": "P2_1/c", "property": "effective masses", "method": {"name": "r²SCAN+rVV10 without spin–orbit coupling or phonons, as the bare bands' conductivity masses, averaged over each edge's carriers at 300 K", "program": "The DFT code and BoltzTraP2 26.3.1", "known_error": "We have no test on bands as narrow as its holes', whose masses depend strongly on the functional, and whose real carriers often hop as small polarons, while in our tests the electrons' masses of 12 semiconductors were 8% off HSE06's."}, "notes": ["A carrier's mass is the harmonic mean over directions.", "The distance to the next band is the least at one k-point, among the states within 0.1 eV of the edge.", "Coordinates of k are in the reciprocal axes of the conventional cell.", "The remaining notes are on the crystal's structure and ground state.", "The gap in r²SCAN+rVV10 is typically 20 to 30% too narrow, by our tests."], "values": {"electron_mass_mₑ": 0.53, "electron_masses_by_direction_mₑ": {"at 6° from c": 0.41, "along b": 0.59, "at 6° from the normal to the bc plane": 0.67}, "electron_density_of_states_mass_mₑ": 0.53, "effective_density_of_conduction_states_at_300_K_per_cm3": 9.8e+18, "conduction_bottom_at": "Γ", "distance_to_the_next_conduction_band_eV": 1.33, "hole_mass_mₑ": 7.4, "hole_masses_by_direction_mₑ": {"at 10° from c": 4.5, "along b": 8.2, "at 10° from the normal to the bc plane": 17}, "hole_density_of_states_mass_mₑ": 11, "effective_density_of_valence_states_at_300_K_per_cm3": 9.6e+20, "valence_top_at": "near k = (0.57, 0, −0.28)", "distance_to_the_next_valence_band_eV": 0.0}, "structure": {"cell": {"a": 6.104, "b": 8.129, "c": 5.019, "beta": 111.29}, "sites": [["H", "4e", 0.1501, 0.0736, 0.2473], ["As", "4e", 0.2553, 0.6881, 0.9087], ["O", "4e", 0.0592, 0.6974, 0.5177], ["O", "4e", 0.2437, 0.0213, 0.4306], ["O", "4e", 0.4455, 0.7044, 0.2854]], "relaxed_in": "r²SCAN+rVV10", "starting_structure": "a calculated one from the Alexandria database"}, "ground_state": {"method": "r²SCAN+rVV10", "program": "dft", "energy_above_hull_meV_per_atom": 35, "magnetic_order": "none"}, "run_times": {"this_property": ["r²SCAN+rVV10 single point with band energies, 5 runs (20 atoms, 40 k-points): from 10 s (bands at 78 k-points) to 58 s (bands at 286 k-points) on 16 vCPUs (Intel Xeon), summing to 2.1 min.", "r²SCAN+rVV10 single point with band energies (20 atoms, 40 k-points, bands at 1 k-point): 13 s on 4 vCPUs (Intel Xeon).", "BoltzTraP2, band interpolation and Boltzmann transport (20 atoms, 9 bands, 582 irreducible k-points): 6 s on 4 vCPUs (AMD EPYC).", "Together these used 35 vCPU-minutes."]}}